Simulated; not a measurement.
{"formula": "YVO4", "space_group": "I4_1/a", "property": "point defect", "of": {"defect": "Y on V's site"}, "method": {"name": "HSE06 supercell at one k-point, with the atoms held where r²SCAN left them after a search in PBEsol, and corrected for its size", "program": "VASP 6.6.1, with our DFT code for the band gap and the permittivities, and pydefect 0.10.1 for the correction", "known_error": "This sort of defect wasn't checked systematically, but donors' levels deeper than 0.1 eV were 0.3 eV from measured ones on average, and anion vacancies' 0.5 eV; it binds localised holes less deeply than our study in r²SCAN, by up to 2 eV in the widest gaps."}, "notes": ["Charges from +4 to −2 were calculated, in a supercell of 60 atoms whose images lie 9.7 Å apart. There, at one mean-value k-point, away from Γ, VASP relaxed 23 defect structures with PBEsol, and then, with r²SCAN, the best at each charge that the defect held. A relaxation stops, often at its first step in the second functional, once it is predicted to gain under 4 meV more in the first or 8 meV in the second, and that gain is counted. One that runs out of steps may have up to 50 meV left. The size correction (after Kumagai and Oba) uses a static permittivity of 12.0 to 17.4 by axis.", "The remaining notes are on the crystal's structure and ground state.", "A real form can lie above another if it is made at high pressure or temperature. DFT can also misrank two forms, as r²SCAN puts rutile above anatase, and hcp Co above bcc.", "In our tests on thirteen oxides of pentavalent V, the gap in r²SCAN was from 13% narrower than the measured one to 30% wider, and more often wider."], "caution": "Some of these results are doubtful; see the notes after them.", "structure": {"origin_choice": 2, "cell": {"a": 5.028, "c": 11.203}, "sites": [["Y", "4a", 0, 0.25, 0.125], ["V", "4b", 0, 0.25, 0.625], ["O", "16f", 0.1446, 0.0034, 0.2946]], "relaxed_in": "r²SCAN", "starting_structure": "a calculated one from the Materials Project"}, "values": {"host_band_gap_eV": 4.4, "stable_charges": null, "transition_levels": [{"charges": "+4/+2", "above_valence_band_eV": null, "below_conduction_band_eV": null}, {"charges": "+2/0", "above_valence_band_eV": 1.42, "below_conduction_band_eV": 2.98}, {"charges": "0/-1", "above_valence_band_eV": 1.43, "below_conduction_band_eV": 2.97}, {"charges": "-1/-2", "above_valence_band_eV": 1.65, "below_conduction_band_eV": 2.74}]}, "ground_state": {"method": "r²SCAN", "program": "our DFT code", "energy_above_hull_meV_per_atom": 24, "magnetic_order": "none"}, "notes_on_the_results": {"notes": ["VASP then ran HSE06 on eight of the defect's structures and on the perfect cell, with the atoms held. Those are the states that were stable in r²SCAN or might become so, and the hybrid hasn't tested any other charge. The valence-band top is the perfect cell's highest level, moved by r²SCAN's step from its k-point to the true top, and the gap of 4.4 eV is HSE06's by our DFT code.", "The study in r²SCAN has these doubts. At a charge of +4, but for the move of the valence-band top to HSE06's, holes are bound hardly more deeply than in the perfect crystal, if at all, and may lie on the host. So that charge isn't counted. By this method a hole also traps itself in the perfect crystal, by 0.31 eV, so no more than the rest of its depth binds it to the defect. Whether a charge more positive than +2 is stable isn't known, since that turns on an energy that this method can't give. The hybrid ran only on its structures, so a level beside a charge of +4 isn't settled here either.", "As the Fermi level rises through the gap, the defect's charge seems to go from +4 to +2, then 0, then −1, then −2. (+4/+2) isn't settled, and came out 1.20 eV above the valence-band top and 3.20 eV below the conduction-band bottom. It takes more than one electron at once (negative U), and there the charge +3 lies 0.59 eV higher. (+2/0) lies 1.42 eV above the valence-band top and 2.98 eV below the conduction-band bottom. It takes more than one electron at once (negative U), and there the charge +1 lies 0.17 eV higher. (0/−1) lies 1.43 eV above the valence-band top and 2.97 eV below the conduction-band bottom. (−1/−2) lies 1.65 eV above the valence-band top and 2.74 eV below the conduction-band bottom.", "Counting from the valence-band top, the study from r²SCAN's energies, in the same gap, has (+4/+2) at 1.07 eV; (+2/−1) unsettled at 1.27 eV; (−1/−2) at 1.71 eV. That study's energy at a charge of −1 isn't plain r²SCAN's, whose self-interaction tends to spread a carrier. The trapped hole's energy is taken from its orbital, as calculated in the same structure without that carrier. Not all of that study's levels are settled.", "At a charge of −2, it has 4 O at 2.09 Å, where V had 4 O at 1.72 Å. At a charge of −1, with one unpaired electron and 58% of the atoms' spin on one O, it has 4 O at 2.08 to 2.17 Å, where V had 4 O at 1.72 Å. At a charge of 0, it has 6 O at 2.05 to 2.44 Å, where V had 4 O at 1.72 Å, and lies 0.3 Å off the site, and one O atom has moved 1.5 Å off its site. At a charge of +2, it has 6 O at 2.02 to 2.38 Å, where V had 4 O at 1.72 Å, and lies 0.4 Å off the site, and one O atom has moved 1.3 Å off its site. At a charge of +4, it has 4 O at 2.07 to 2.28 Å, where V had 4 O at 1.72 Å, and 6 O atoms have moved 0.6 to 0.7 Å off their sites.", "At a charge of +2, HSE06 leaves a force of 1.2 eV/Å, net of any in the perfect cell, on an atom, so that state might gain up to some tenths of an eV by relaxing. With self-interaction taken out, the study in r²SCAN traps a hole 1.71 eV from the valence-band top, at a charge of −1. Methods can differ by half an eV or more on such a carrier, even on one structure.", "This Y has no valence electron left to give once the defect's charge is −2, so at 0, +2 and +4 the further holes are on the host's atoms, some of which may have formed a new bond. Only the nearest neighbours are listed, so longer bonds may be left out.", "The charge −1 is stable by only 0.11 eV, which is within this method's error, so it may not be stable at all. In such a compound of V, HSE06's gap may be too wide as well as too narrow, and the levels' depths err with it.", "The remaining notes are on the crystal's structure and ground state.", "The crystal lies 24 meV per atom above another structure of this formula, a measured one (COD 9009764) in space group I4_1/amd."]}, "run_times": {"this_property": ["Our DFT code, r²SCAN single point (12 atoms, 75 k-points): 4 s on 4 vCPUs (Intel Xeon 6975P-C).", "Our DFT code, HSE06 single point with band energies (12 atoms, 32 k-points, bands at 2 k-points): 19 s on 16 vCPUs (Intel Xeon).", "Our DFT code, r²SCAN single point with band energies (12 atoms, 128 k-points, bands at 4 k-points): 6 s on 4 vCPUs (AMD EPYC).", "Our DFT code, r²SCAN DFPT Γ-point phonons, permittivity and Born charges with their ground state (12 atoms, 75 k-points, further k-points of its own for the field's response): 27 s on 4 vCPUs (Intel Xeon 6975P-C).", "pydefect, finite-size charge corrections, 35 runs: 1 to 4 s each on 4 vCPUs (AMD EPYC), summing to 80 s.", "Its runs, timed or not, include those on the perfect crystal, and the semilocal search for the defect's structures."]}}